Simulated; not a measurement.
{"formula": "NaPuSn2Te4", "space_group": "P2/m", "property": "relaxed structure and formation energy", "method": {"name": "r²SCAN+rVV10", "program": "dft", "known_error": "On compounds of Pa to Cm in our tests, with or without rVV10, it missed over 50 measured formation enthalpies by 0.07 to 0.08 eV per atom and 147 volumes by 2.2% on average."}, "notes": ["A learned potential took the relaxation's first steps, and DFT finished it. No distortion of lower symmetry was looked for, except any that an order of spins or orbitals brings, so the crystal may be unstable against one.", "The hull is built from a list of measured and predicted phases of these elements, in the same method. Most of those were relaxed by a learned potential and then loosely by DFT, which in a few left the potential's cell as it was.", "In our tests the cohesive energies of Th to Cm missed by up to 1 eV per atom.", "The density takes Pu's mass number as 244.", "A label such as Sn1 counts that element's sites, in the structure's order.", "The formation energy is relative to bcc Na, distorted δ-Pu (not its usual form, antiferromagnetic in r²SCAN+rVV10, unlike the real metal), grey Sn and trigonal Te.", "Our list of phases has no other structure of this formula, so none was compared.", "A partly filled 5f shell has several states in r²SCAN, and a calculation can end in one that is up to 0.1 eV per atom above the lowest, with another gap and another ranking of the magnetic orders.", "The moments on plutonium are the spins alone, without the orbital moment, which opposes the spin and is usually as large or larger. The real moments on plutonium, and their order, may be quite different, or they may vanish. With five 5f electrons plutonium's real moment is about 1 μB at most, and with six it is zero, so a larger spin here doesn't mean a larger real moment.", "Plutonium has no stable isotope, so this crystal is radioactive.", "r²SCAN+rVV10 can choose the wrong magnetic order, or give one to a crystal that really has none."], "caution": "Some of these results are doubtful; see the notes after them.", "structure": {"cell": {"a": 7.715, "b": 4.478, "c": 7.876, "beta": 108.83}, "sites": [["Na", "1a", 0, 0, 0], ["Pu", "1e", 0.5, 0.5, 0], ["Sn", "1f", 0, 0.5, 0.5], ["Sn", "1g", 0.5, 0, 0.5], ["Te", "2m", 0.2544, 0, 0.7519], ["Te", "2n", 0.2565, 0.5, 0.2493]], "relaxed_in": "r²SCAN+rVV10", "before_relaxation": {"source": "a calculated one from the Alexandria database", "space_group": "P2/m", "cell": {"a": 7.743, "b": 4.505, "c": 7.95, "beta": 108.76}, "sites": [["Na", "1a", 0, 0, 0], ["Pu", "1e", 0.5, 0.5, 0], ["Sn", "1f", 0, 0.5, 0.5], ["Sn", "1g", 0.5, 0, 0.5], ["Te", "2m", 0.2593, 0, 0.7549], ["Te", "2n", 0.2588, 0.5, 0.2504]]}}, "values": {"formation_energy_eV_per_atom": -0.77, "energy_above_hull_meV_per_atom": 54, "cohesive_energy_eV_per_atom": 3.49, "band_gap_eV": 0.23, "gap_is_direct": false, "least_direct_gap_eV": 0.27, "density_g_per_cm3": 6.54, "volume_Å3_per_atom": 32.19, "magnetic_order": "antiferromagnetic", "kind_of_order_is_decided_in_this_method": true, "net_moment_μB_per_formula_unit": 0.0, "dimensions_of_bonding": 3, "is_polar": false, "nearest_neighbours_Å": {"Pu–Te": 3.12, "Sn–Te": 3.15, "Na–Te": 3.19}, "neighbours": {"Na": "6 Te (2 at 3.19 and 4 at 3.21 Å) [NaTe₆ octahedron]", "Pu": "6 Te (2 at 3.12 and 4 at 3.17 Å) [PuTe₆ octahedron]", "Sn1": "6 Te (4 at 3.21 and 2 at 3.22 Å) [SnTe₆ octahedron]", "Sn2": "6 Te (2 at 3.15 and 4 at 3.17 Å) [SnTe₆ octahedron]", "Te1": "3 Sn (1 at 3.15 and 2 at 3.21 Å), 2 Pu at 3.17 Å and 1 Na at 3.19 Å", "Te2": "1 Pu at 3.12 Å, 3 Sn (2 at 3.17 and 1 at 3.22 Å) and 2 Na at 3.21 Å"}, "lowest_mixture_of_other_formulas": [{"formula": "SnTe", "space_group": "Fm-3m", "share_of_atoms": 0.5, "formation_energy_eV_per_atom": -0.283, "structure_is_from": "the Materials Project"}, {"formula": "NaPuTe2", "space_group": "R-3m", "share_of_atoms": 0.5, "formation_energy_eV_per_atom": -1.364, "structure_is_from": "Alexandria"}], "energy_above_that_mixture_meV_per_atom": 54}, "notes_on_the_results": {"notes": ["Through its 6 Te, Na shares edges with 2 Na, 4 Pu and 6 Sn, and corners with 6 Sn. Through its 6 Te, Pu shares edges with 4 Na, 2 Pu and 6 Sn, and corners with 6 Sn. Through its 6 Te, Sn1 shares edges with 4 Na, 2 Pu and 6 Sn, and corners with 6 Pu. Through its 6 Te, Sn2 shares edges with 2 Na, 4 Pu and 6 Sn, and corners with 6 Na.", "Its gap is called direct or indirect in the zone of the magnetic cell, which is twice as large as the crystal's primitive cell and folds its bands. Spin–orbit coupling, which is left out, splits the 5f bands of plutonium, and may change the band gap markedly.", "Its bands and formation energy have no values with spin–orbit coupling, since the further runs for that didn't find the crystal's gap again, even without the coupling. In r²SCAN+rVV10 their gaps are 0.25 eV with it and 0.14 eV without it, on their own k-mesh.", "In r²SCAN+rVV10, a gap as narrow as this crystal's is often half the real one, or less."]}, "run_times": {"relaxation_and_ground_state": ["The learned potential PET-OMat, first guess at the structure, which DFT may not use (8 atoms): 9 s on 4 vCPUs (Intel Xeon).", "r²SCAN+rVV10 single point (8 atoms, 36 k-points, spin-polarised): 3.8 min on 4 vCPUs (Intel Xeon).", "r²SCAN+rVV10 single point, 17 runs (spin-polarised): from 39 s to 4.1 min (both of those: 16 atoms, 105 k-points, light settings) on 16 vCPUs, summing to 33 min.", "r²SCAN+rVV10 single point (16 atoms, 196 k-points, spin-polarised): 13 min on 32 vCPUs (Intel Xeon).", "r²SCAN+rVV10 relaxation, 2 runs (8 atoms, spin-polarised): 2.7 min (144 k-points, 4 steps) and 4.0 min (80 k-points, 6 steps) on 16 vCPUs (Intel Xeon).", "r²SCAN+rVV10 single point with band energies, 3 runs (16 atoms, 196 k-points, spin-polarised): from 10 min (bands at 38 k-points) to 17 min (bands at 59 k-points) on 32 vCPUs (Intel Xeon), summing to 40 min.", "r²SCAN+rVV10 single point with band energies (16 atoms, 30 k-points, bands at 13 k-points, spin-polarised): 2.9 min on 16 vCPUs (Intel Xeon).", "r²SCAN+rVV10+SOC single point with band energies, 2 runs (16 atoms, 30 k-points): 57 min (bands at 13 k-points) and 85 min (with a search for the band edges over many further k-points) on 16 vCPUs (Intel Xeon).", "Together these used 78 vCPU-hours."]}}